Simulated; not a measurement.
{"title": "Diffusion of Si through hexagonal VN, by V vacancies", "series": ["Guests in hexagonal VN, on the V site", "Si in conducting nitrides, on a metal's site"], "method": "Plane-wave PAW DFT in our DFT code, in a neutral periodic cell of the ideal crystal, of fixed size, at 0 K, with no zero-point energy or spin–orbit coupling. The learned potential PET-OMat-S 1.0 proposed starting structures, and gives none of the values. r²SCAN relaxed them with quicker settings: a 2×2×2 k-mesh, a smearing of 0.2 eV, coarser grids, larger cores for a host's late metals, and plane waves that fade out around 390 eV. r²SCAN's energies are single points at those structures, on a 6×6×6 mesh (interpolated from a coarser one) with that cutoff at 510 eV and a search for lower electronic and magnetic states, and are extrapolated from a smearing of 0.1 eV to none. PBEsol, RPBE and optB86b-vdW gave single points on the coarse mesh, with spin only where r²SCAN has moments and with those structures stretched to each one's own lattice, and take r²SCAN's correction for the mesh. HSE06 did likewise at r²SCAN's lattice, for r²SCAN's lowest form and highest saddle alone, though a hybrid on so coarse a mesh is unreliable in a conductor.", "search": "The potential found 8 forms and tried 36 paths between them. r²SCAN then made 7 relaxations, screened the saddles that could matter by single points, and made 6 climbing-image elastic bands, from bent starts. No saddle's vibrations were calculated. The search allows one vacancy, within 4.8 Å of the guest, and at most one host atom on a wrong site, so it leaves out clusters of vacancies. This is diffusion through the perfect lattice, while in a real film grain boundaries are often much faster.", "definitions": "The migration barrier is the highest saddle of the lowest path found on which the guest can travel without end, over the defect's lowest form. The pair has to travel as a whole, so the vacancy must also get round the guest, or leave it and come back. A binding energy is positive where the two attract. The activation energies are the highest saddle over the lone guest on its site, with and without the cost of making the vacancy, and hold at low temperature while few guests are paired. But where a vacancy costs less than the binding energy, most guests on these sites are paired in equilibrium, so the one with equilibrium vacancies counts from the pair, and equals the migration barrier. Clusters aren't allowed for. A guest that prefers another sort of site has to pay that difference too. A removed host atom goes to a reservoir at either of two limits. Each is where the host meets that pure element (body-centred cubic V; N₂ gas) or, if that comes first, where the other element's vacancies cost nothing. Each method has its own limits, which are named as in r²SCAN. These are outer bounds, which ignore antisites, the host's other compounds and any that the guest would form. A relaxation volume is by how much the defect would swell the crystal at a fixed shape (which the bulk modulus also assumes), and directions are on the conventional cell's three axes.", "known_errors": "Against measurements, the main method's activation energies with equilibrium vacancies, taken at a pure element's chemical potential or midway between the two and not at these records' narrower limits, were 51% off on average (2.25 eV, and at worst 101% too high, for Mo in MoSi₂) for 10 cases in TiC, ZrC, NbC, NiAl, MoSi₂, TiSi₂, CoSi₂ and TiN, and 9 were too high. That misses our mark for the values. The other functionals erred alike. The cell's size and the search's limits explain a part. The rest, which wasn't tested, is probably that real samples are off stoichiometry, and diffuse by clusters of defects or along boundaries. So diffusion in a real film may be many decades faster. The barrier wasn't checked apart from the other terms. In tests, a final mesh 1.6 times as dense moved 9 barriers by 0.01 eV on average (0.4% of their size, and 0.03 eV at most), and 21 vacancies' formation energies by 0.03 eV on average (1.4% of their size, and 0.13 eV at most). Cells of twice the size moved 14 barriers by 0.09 eV on average (3.0% of their size, and 0.39 eV at most), and 12 vacancies' formation energies by 0.07 eV on average (2.3% of their size, and 0.29 eV at most). VASP in our DFT code's place moved 7 barriers by 0.01 eV on average (0.3% of their size, and 0.02 eV at most), and 4 vacancies' formation energies by 0.01 eV on average (0.3% of their size, and 0.02 eV at most). The search can miss a lower path or form. Of 53 routes that a test searched again, twice as hard and with other potentials, 4 ended with a saddle or a resting form over 0.1 eV lower, and 2 with one that much higher, by up to 23% of the barrier. Binding energies are less sure in proportion. The denser mesh moved 7 of them by 0.03 eV on average (9% of their size, and 0.06 eV at most), and the larger cells moved 10 by 0.04 eV (10%, and 0.14 eV at most).", "doubts": ["Some of these results are doubtful; see the notes after them."], "host": {"name": "hexagonal VN", "structure": "WC type", "space_group": "P-6m2 (187)", "r²SCAN lattice constants, Å": [2.728, 2.728, 2.633], "r²SCAN bulk modulus, GPa": 359, "supercell": "128 sites, at least 10.53 Å from their images", "formation energy, eV per atom": {"r²SCAN": -1.35, "PBEsol": -1.38, "RPBE": -0.97, "optB86b-vdW": -1.37}, "r²SCAN mean Bader charges, e": {"V": 1.49, "N": -1.49}, "r²SCAN chemical potentials, in eV from the pure elements'": {"V-rich": {"V": 0.0, "N": -2.71}, "N-rich": {"V": -2.71, "N": 0.0}}}, "values": {"migration barrier, eV": {"r²SCAN": 2.77, "PBEsol": 2.78, "RPBE": 2.69, "optB86b-vdW": 2.83, "HSE06": 2.49}, "vacancy's formation energy, eV": {"against pure V": {"r²SCAN": 4.66, "PBEsol": 4.79, "RPBE": 4.03, "optB86b-vdW": 4.69}, "V-rich": {"r²SCAN": 4.66, "PBEsol": 4.79, "RPBE": 4.03, "optB86b-vdW": 4.69}, "N-rich": {"r²SCAN": 1.95, "PBEsol": 2.03, "RPBE": 2.08, "optB86b-vdW": 1.96}}, "activation energy with equilibrium vacancies, eV": {"V-rich": {"r²SCAN": 6.5, "PBEsol": 7.02, "RPBE": 5.92, "optB86b-vdW": 6.76}, "N-rich": {"r²SCAN": 3.79, "PBEsol": 4.26, "RPBE": 3.97, "optB86b-vdW": 4.02}}, "binding energy of the lowest pair, eV": {"r²SCAN": 0.93, "PBEsol": 0.55, "RPBE": 0.8, "optB86b-vdW": 0.77}, "activation energy at a fixed concentration of vacancies, eV": {"r²SCAN": 1.84, "PBEsol": 2.22, "RPBE": 1.89, "optB86b-vdW": 2.07}, "r²SCAN binding energy of a pair 4.72 Å apart, partly with the quicker settings, eV": 0.05, "the path's highest hop that moves the guest": {"in which": "the guest moves 2.79 Å", "its top over the lowest pair, eV": {"r²SCAN": 0.87, "PBEsol": 0.84, "RPBE": 0.82, "optB86b-vdW": 0.85}}, "directions": "That barrier is for travel within the (0 0 1) plane or any equivalent. A vacancy that goes further than 4.8 Å from the guest wasn't tried, and might open more directions at that barrier.", "migration barrier in all three dimensions (an upper bound), eV": {"r²SCAN": 3.35, "PBEsol": 3.25, "RPBE": 3.15, "optB86b-vdW": 3.29}, "agreement": "r²SCAN, PBEsol, RPBE and optB86b-vdW put the migration barrier from 2.69 to 2.83 eV, a spread of 5% of r²SCAN's value."}, "rates": {"about": "Each is log₁₀ of a rate in s⁻¹, as ν exp(−E/kT) with that functional's energy. ν is 5.5 THz, the frequency in a sine-shaped well of the limiting hop's r²SCAN height, length and mass. That leaves out the entropy and the number of equivalent hops, which can add two or more decades, and an error of 0.1 eV is 0.75 decades at 400 °C.", "one pair's passages over the highest saddle": {"100 °C": {"r²SCAN": -24.6, "PBEsol": -24.8, "RPBE": -23.5, "optB86b-vdW": -25.5}, "400 °C": {"r²SCAN": -8.0, "PBEsol": -8.1, "RPBE": -7.4, "optB86b-vdW": -8.5}, "800 °C": {"r²SCAN": -0.3, "PBEsol": -0.3, "RPBE": 0.1, "optB86b-vdW": -0.6}}}, "the lowest form, in r²SCAN": {"form": "The guest lies off the sites, 0.95 Å from the nearest. Empty sites: V (0.9 Å from the guest), V (1.7 Å from the guest).", "guest's nearest atoms' distances, Å": {"N": [1.69, 1.69, 1.7]}, "guest's Bader charge, e": 2.81, "guest's Bader volume, Å³": 5.2, "guest's moment, μB": -0.02, "relaxation volume, Å³": 1.4, "atoms around the guest (x y z from it, Å)": "N 0.00 1.65 0.38; N -1.43 -0.82 0.38; N 1.43 -0.83 0.38; N 1.41 -0.82 -2.33; N -1.42 -0.82 -2.33; N 0.00 1.63 -2.33; V 1.37 -2.36 -0.96; V -1.38 -2.36 -0.96; V 2.73 -0.01 -0.96; V 1.35 2.37 -0.96; V -2.73 -0.01 -0.96; V -1.35 2.37 -0.96; N 0.00 -3.13 0.38; N 2.71 1.56 0.38; N -2.71 1.56 0.38; V -1.39 -2.35 1.71; V 1.38 -2.35 1.71; V 2.73 -0.02 1.71; V 1.34 2.38 1.71; V -1.35 2.38 1.71; V -2.73 -0.02 1.71; N 1.43 -0.83 3.06"}, "the highest saddle, in r²SCAN": {"on a hop in which": "an atom of V moves 2.72 Å", "that atom's nearest atoms' distances, Å": {"N": [1.82, 1.82, 2.27, 2.27, 2.27, 2.27], "V": [2.24]}, "guest's nearest atoms' distances, Å": {"N": [1.91, 1.91, 1.91, 1.91, 2.24, 2.27]}, "guest's Bader charge, e": 2.62, "guest's Bader volume, Å³": 4.9, "guest's moment, μB": 0.03, "relaxation volume, Å³": 0.6, "atoms around the guest (x y z from it, Å)": "N 0.26 1.40 -1.27; N -1.08 -0.92 -1.27; N 0.26 1.39 1.28; N -1.08 -0.92 1.28; N 1.53 -0.89 -1.38; N 1.54 -0.89 1.40; V -1.15 2.24 0.01; V -2.51 -0.13 0.01; V 0.25 -0.15 -2.65; V 0.26 -0.15 2.66; V 1.67 2.23 0.01; V -1.10 -2.56 0.01; V 2.56 -1.48 0.01; N -2.49 1.44 -1.31; N -2.49 1.44 1.32"}, "path": {"about": "Energies here are r²SCAN's with the quicker settings, over form A, which is the lowest with the final ones. These hops can be repeated without end, and each round advances the guest by 2.36 Å along [2 1 0] on average.", "forms": {"A": {"energy, eV": 0.0, "form": "The guest lies off the sites, 0.95 Å from the nearest. Empty sites: V (0.9 Å from the guest), V (1.7 Å from the guest)."}, "B": {"energy, eV": 0.45, "form": "The guest is on a site of V, 0.16 Å from its centre. Empty site: V (2.8 Å from the guest)."}}, "hops": [{"from": "B", "to": "B", "in which": "an atom of V moves 2.72 Å", "top, eV": 2.79}, {"from": "B", "to": "B", "in which": "an atom of V moves 2.71 Å", "top, eV": 2.91}, {"from": "B", "to": "B", "in which": "the guest moves 2.79 Å", "top, eV": 0.93}]}, "notes_on_the_results": {"doubts": ["The final run for the highest saddle fell 0.07 eV into another electronic or magnetic state, and the atoms weren't relaxed again.", "The final run for another saddle fell 0.26 eV into another electronic or magnetic state, and the atoms weren't relaxed again."]}, "run_times": ["r²SCAN relaxation of the perfect supercell, in our DFT code (128 atoms): 50 s on 16 vCPUs (AMD EPYC).", "r²SCAN single points at the full cutoff, on the fine mesh with a search for lower electronic states, and on the coarse mesh, in our DFT code, 8 runs (127 to 128 atoms): 379 to 2,645 s each on 32 vCPUs (AMD EPYC, Intel Xeon).", "single points in PBEsol, RPBE, optB86b-vdW, in our DFT code, 4 runs (127 to 128 atoms): 97 to 15,110 s each on 8 vCPUs (AMD EPYC, Intel Xeon).", "relaxations of a reference crystal or molecule in each functional, in our DFT code, 8 runs (1 to 8 atoms): 6 to 26 s each on 8 vCPUs (AMD EPYC).", "a search for forms and paths with the learned potential PET-OMat-S 1.0, which only proposes structures (127 atoms): 813 s on 8 vCPUs (AMD EPYC).", "a stretch of the search for the lowest path, which is many r²SCAN relaxations and elastic bands, in our DFT code, 2 runs (127 atoms): 1,673 to 2,919 s each on 16 vCPUs (Intel Xeon).", "single points in HSE06, in our DFT code (127 atoms): 180 s on one H100.", "a search for single sites' forms with the learned potential PET-OMat-S 1.0, which only proposes structures, 2 runs (127 to 128 atoms): 78 to 734 s each on 4 vCPUs (AMD EPYC, Intel Xeon).", "r²SCAN relaxations of one site, in our DFT code, 2 runs (127 to 128 atoms): 66 to 435 s each on 8 vCPUs (AMD EPYC, Intel Xeon)."]}